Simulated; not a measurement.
{"formula": "Li4Sr3P4", "space_group": "Immm", "property": "refractive index and optical absorption", "method": {"name": "r²SCAN by independent particles, moved to HSE06's gap, without excitons, local fields, phonons or spin–orbit coupling", "program": "dft", "known_error": "In our tests on 54 crystals with direct gaps over 1.2 eV, it missed the refractive index measured below the gap by 3% on average, while Abbe numbers were about a quarter too high, and absorption near the edge was often only half the measured."}, "notes": ["Local fields, which are strong in a molecule or a molecular ion, would lower the index most along its bonds, and can halve the birefringence.", "Coordinates of k are in the reciprocal axes of the conventional cell."], "caution": "Some of these results are doubtful; see the notes after them.", "structure": {"cell": {"a": 4.406, "b": 6.802, "c": 14.655}, "sites": [["Li", "8l", 0, 0.3046, 0.323], ["Sr", "2a", 0, 0, 0], ["Sr", "4j", 0.5, 0, 0.3695], ["P", "4h", 0, 0.1671, 0.5], ["P", "4i", 0, 0, 0.2117]], "relaxed_in": "r²SCAN", "starting_structure": "a calculated one, made by putting other elements into a structure from the Materials Project or the Crystallography Open Database and relaxing it with the learned potential PET-OMat"}, "values": {"refractive_index_at_long_wavelengths": 2.7, "electronic_permittivity": 7.29, "refractive_index_at_589_nm": 3.09, "refractive_index_at_589_nm_by_polarisation": {"along a": 3.11, "along b": 3.13, "along c": 3.03}, "birefringence_at_long_wavelengths": 0.146, "birefringence_at_589_nm": 0.107, "abbe_number": null, "onset_of_direct_absorption_at_1_per_μm_eV": 1.94, "onset_above_band_gap_eV": 1.13, "onset_of_direct_absorption_at_10_per_μm_eV": 3.08, "direct_absorption_at_589_nm_per_μm": 4.6, "efficiency_of_an_ideal_solar_cell_0.5_μm_thick_by_direct_absorption_percent": 11.7}, "ground_state": {"method": "r²SCAN", "program": "dft", "energy_above_hull_meV_per_atom": 0, "magnetic_order": "none"}, "notes_on_the_results": {"notes": ["Every transition is moved up by 0.40 eV, which makes the least direct gap 0.94 eV, as in HSE06. The band gap in HSE06 is 0.80 eV, and without phonons nothing is absorbed between the two.", "The transition across r²SCAN's least direct gap, at a point near k = (0, 0.49, 0.03), is forbidden or nearly so: its Kane energy 2|p|²/m is under 0.01 eV. The first transition at that point whose mean Kane energy is 1 eV or more lies 2.26 eV higher.", "Direct absorption that is under 1 per μm, but can still matter in a thick piece, begins at the least direct gap of 0.94 eV.", "Some polarisation reaches 1 per μm at 1.90 eV, and at 2.00 eV all of them do, a spread of 0.10 eV. By axis, it is first reached at 1.99 eV along a, 1.90 eV along b and 2.00 eV along c.", "Up to 8 eV, the mean ε₂, smoothed by 0.1 eV, has a peak of 13 at 4.8 eV.", "Light of 589 nm lies above the direct gap, so the index there is the real part of a complex one, which we haven't tested and which can change fast with the wavelength. The mean index rises by 0.1024 from 656 to 486 nm, for an Abbe number of 20.4, which doesn't count, since the crystal absorbs at or near those wavelengths.", "Sunlight (AM1.5G) offers 54.3 mA/cm² above the band gap of 0.80 eV, of which a film 500 nm thick on a mirror, with no reflection at its front, absorbs 25.4 by direct transitions. With only the radiative loss of a perfect absorber with that gap, a film's efficiency would be 11.7%.", "The onsets share the error of HSE06's gap. In our tests on 27 semiconductors to which it gave under 1 eV, HSE06 missed the measured gap by 0.2 eV on average.", "The remaining notes are on the crystal's structure and ground state.", "In r²SCAN, a gap as narrow as this crystal's is often half the real one, or less."]}, "run_times": {"this_property": ["HSE06 single point with band energies (11 atoms, 72 k-points, bands at 5 k-points): 13 s on 16 vCPUs (AMD EPYC).", "r²SCAN single point with independent-particle optics (11 atoms, 135 k-points, 89 bands, k·p interpolation between the k-points): 34 s on 4 vCPUs (AMD EPYC).", "r²SCAN single point with independent-particle optics (11 atoms, 135 k-points, 1 k-point for the optics, 31 empty bands): 9 s on 4 vCPUs (AMD EPYC).", "Together these used 6.3 vCPU-minutes."]}}